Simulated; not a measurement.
{"reaction": "InCl2(NHEt) → InCl2(NH2) + C2H4", "what": "Loss of an alkene from NHEt in dichloro(ethylamido)indium, in the gas", "ligands": {"NHEt": "ethylamido", "NH2": "amido"}, "about": "Each species is calculated as one uncharged molecule in vacuum, in its lowest form found, whatever its form in a real solid, liquid or vapour. Molecules are chosen to fill series, and some have never been made.", "series": ["Loss of an alkene from NHEt in MCl2(NHEt), in the gas", "Loss of an alkene from X in InCl2X, in the gas"], "method": {"program": "The DFT code, in Gaussian basis sets, with all electrons and scalar relativity (X2C).", "structures": "Shapes, conformers and spins were searched with the learned potential OrbMol-v2. The lowest few of each spin were then relaxed in PBE0-D3(BJ), which also gave the harmonic vibrations. That used x2c-TZVPPall on C and H, and the energies' basis on other atoms.", "energies": "Single points on those structures, each with a search for lower electronic states, in x2c-TZVPPall (quadruple zeta from K on) with added diffuse functions, and with no counterpoise correction. Open shells are unrestricted, and so is a singlet where that lowers it. Each species has the spin that is lowest in ωB97M-V, which is the main method. ωB97M(2) is a double hybrid.", "CCSD(T)": "On restricted Hartree–Fock orbitals, in x2c-TZVPPall, plus MP2's change on going to x2c-QZVPPall with added diffuse functions. Hf to Hg instead have cc-pwCVTZ-PP and cc-pwCVQZ-PP, with core potentials. The valence is correlated, with any shells just under it, and the rest is frozen. It isn't extrapolated to a complete basis.", "thermal_terms": "An ideal gas at 1 bar, of rigid rotors with PBE0-D3(BJ)'s unscaled harmonic vibrations. The entropy of modes under about 100 cm⁻¹ is damped by Grimme's formula. Only one conformer counts, so entropies and free energies of floppy molecules are rough. All the methods share these terms, and the spin–orbit shift.", "charges_and_bond_orders": "Intrinsic charges and spin populations come from the DFT code's own form of intrinsic atomic orbitals, and bond orders are Wiberg–Mayer indices in similar orbitals.", "spin_orbit_coupling": "Its shift is that of self-consistent two-component PBE0, in a triple-zeta basis with spin–orbit core potentials on heavy atoms. A light degenerate radical has its first-order lowering instead, and a free F, Cl or Br atom has its hydride's shift plus that lowering (an atom's from the DFT code's built-in PBE atom)."}, "check_against_measurements": "This kind of step is unchecked, as the check had no such case. On 16 measured enthalpies of reductive elimination (of H2, CH4, SiH4 or a halogen, mostly from groups 13 and 14), ωB97M-V is off by a mean of 11 kJ/mol (3.7%), and passes the marks that were set beforehand.", "check_of_the_search": "Of 139 random reactions that were searched again, with 2.5 times the effort and other random starts, 0 of 263 species and 2 of 32 saddles came out over 4 kJ/mol lower. The largest fall in a barrier was 41 kJ/mol (13%). The reaction enthalpies moved by a mean of 0.1 kJ/mol (0.04%). That leaves out 1 whose repeat hadn't ended.", "products_less_reactants": {"enthalpy_at_298_K_kJ_per_mol": {"ωB97M-V": 64.3, "PBE0-D3(BJ)": 79.5, "r²SCAN-D4": 70.4, "ωB97M(2)": 67.3, "CCSD(T)": 62.5}, "agreement": "The 5 values agree on its sign. They span 17 kJ/mol, or 26% of ωB97M-V's.", "its_parts_kJ_per_mol": {"ωB97M-V electronic energy": 76.4, "spin–orbit shift": 0.0, "PBE0-D3(BJ) zero-point energy": -15.3, "heating to 298 K": 3.1}, "PBE0-D3(BJ)_entropy_at_298_K_J_per_mol_K": 157, "ωB97M-V_Gibbs_energy_at_1_bar_kJ_per_mol": {"298 K": 17, "500 K": -17, "700 K": -52}, "D3(BJ)_dispersion's_part_of_PBE0's_value_kJ_per_mol": 9.4}, "barrier": {"path": "One step, in the reactant's spin, in which a hydrogen moves from the alkyl group's second carbon to the ligand's donor atom, whose bond to that group breaks. No other mechanism was searched, and one may be faster.", "search": "It's the lowest found in 24 tries with the learned potential OrbMol-v2, refined in ωB97M-V. It was followed downhill to both sides in ωB97M-V too.", "check_against_measurements": "This kind of step is unchecked, as the check had no such case. A check on 9 measured activation energies (of β-hydride elimination from alkyls of B, Al and Ga, and of the decay of SiH4, Si2H6 and GeH4) missed its marks, as only 5 gave a saddle in PBE0. With ωB97M-V added for such saddles, 9 of the same cases give one, and ωB97M-V is off by a mean of 10 kJ/mol (6.3%), and most on Si2H6, whose saddle lies under its products. Its changes between like molecules are 83% off, and too few are clear for a verdict.", "notes": ["PBE0-D3(BJ) gave no saddle here that could be followed down to both sides, so for this barrier the structures and vibrations of the saddle and the reactants are ωB97M-V's."], "from_the_separate_reactants_to_the_saddle_without_tunnelling": {"enthalpy_at_298_K_kJ_per_mol": {"ωB97M-V": 281.0, "PBE0-D3(BJ)": 253.7, "r²SCAN-D4": 238.8, "ωB97M(2)": 277.9, "CCSD(T)": 268.3}, "agreement": "The 5 values agree on its sign. They span 42 kJ/mol, or 15% of ωB97M-V's.", "its_parts_kJ_per_mol": {"ωB97M-V electronic energy": 298.3, "spin–orbit shift": 0.1, "ωB97M-V zero-point energy": -17.2, "heating to 298 K": -0.1}, "ωB97M-V_entropy_at_298_K_J_per_mol_K": 1, "ωB97M-V_Gibbs_energy_at_1_bar_kJ_per_mol": {"298 K": 281, "500 K": 281, "700 K": 281}, "D3(BJ)_dispersion's_part_of_PBE0's_value_kJ_per_mol": -0.1}, "saddle_in_ωB97M-V_with_PBE0's_charges_and_orders": {"imaginary_wavenumber_cm⁻¹": 1183, "breaking": [{"bond": "C–H", "length_Å": 1.725, "order": 0.27}, {"bond": "N–C", "length_Å": 1.576, "order": 0.85}], "forming": [{"bond": "N–H", "length_Å": 1.149, "order": 0.6}], "moving_hydrogen's_intrinsic_charge_e": 0.28, "centre's_intrinsic_charge_e": 0.95, "atoms_Å": "In 0.000 0.000 0.000; Cl -2.097 0.735 -0.648; Cl 0.171 -2.094 0.961; C 3.684 1.642 1.178; C 3.128 0.665 0.229; N 1.684 1.275 0.064; H 4.388 2.364 0.782; H 3.932 1.278 2.168; H 2.005 1.954 0.933; H 2.995 -0.345 0.615; H 3.572 0.621 -0.765; H 1.689 1.894 -0.750"}}, "rates": {"method": "Transition-state theory for this one path, with no tunnelling or recrossing. It's capped where the step or its reverse would outrun the collisions of hard spheres 5 Å across. It's the forward rate alone, in the high-pressure limit, so a small molecule at a reactor's pressure can be far slower, and a surface far faster. The rates aren't checked against measurements, and an error of 10 kJ/mol changes one 8-fold at 300 °C. The methods share their entropies, whose error can be tenfold too, and isn't in the spread.", "200 °C": {"log10_of_the_rate_per_s": {"ωB97M-V": -18.0, "PBE0-D3(BJ)": -15.0, "r²SCAN-D4": -13.4, "ωB97M(2)": -17.7, "CCSD(T)": -16.6}, "spread_across_methods_in_powers_of_ten": 4.7, "in_ωB97M-V": {"set_by": "the saddle", "ΔH_kJ_per_mol": 281, "log10_of_the_prefactor_of_exp(−ΔH/RT)_per_s": 13.0}}, "300 °C": {"log10_of_the_rate_per_s": {"ωB97M-V": -12.5, "PBE0-D3(BJ)": -10.0, "r²SCAN-D4": -8.7, "ωB97M(2)": -12.2, "CCSD(T)": -11.4}, "spread_across_methods_in_powers_of_ten": 3.8, "in_ωB97M-V": {"set_by": "the saddle", "ΔH_kJ_per_mol": 281, "log10_of_the_prefactor_of_exp(−ΔH/RT)_per_s": 13.1}}, "400 °C": {"log10_of_the_rate_per_s": {"ωB97M-V": -8.7, "PBE0-D3(BJ)": -6.5, "r²SCAN-D4": -5.4, "ωB97M(2)": -8.4, "CCSD(T)": -7.7}, "spread_across_methods_in_powers_of_ten": 3.3, "in_ωB97M-V": {"set_by": "the saddle", "ΔH_kJ_per_mol": 281, "log10_of_the_prefactor_of_exp(−ΔH/RT)_per_s": 13.2}}}, "species": [{"species": "InCl2(NHEt)", "name": "dichloro(ethylamido)indium", "formula": "C2H6Cl2InN", "spin": "singlet", "starts_relaxed": {"by the learned potential": 32, "by DFT, until clearly higher": 2}, "in_PBE0-D3(BJ)": {"bonds_to_the_centre": [{"ligand": "Cl", "count": 2, "distances_Å": {"In–Cl": 2.315}, "bond_order": 0.89, "relaxed_force_constant_N_per_m": 210, "ligand's_intrinsic_charge_e": -0.38}, {"ligand": "NHEt", "count": 1, "distances_Å": {"In–N": 1.999}, "bond_order": 0.95, "relaxed_force_constant_N_per_m": 253, "ligand's_intrinsic_charge_e": -0.28}], "angles_degrees": {"Cl–In–Cl": [117], "Cl–In–N": [119, 123]}, "centre's_charge_e": {"intrinsic": 1.03, "Bader": 1.6}, "dipole_moment_D": 3.29, "highest_filled_level_eV": -7.29, "orbital_gap_eV": 5.25, "zero_point_energy_kJ_per_mol": 221.2, "entropy_at_298_K_J_per_mol_K": 416, "strongest_harmonic_infrared_bands_[cm⁻¹,km/mol]": [[379, 76], [456, 70], [610, 38], [1139, 95], [3111, 41]], "atoms_Å": "In 0.000 0.000 0.000; Cl -0.546 -0.994 2.017; Cl -1.712 0.314 -1.518; C 2.964 1.752 1.359; C 2.935 0.431 0.612; N 1.924 0.336 -0.427; H 3.119 2.587 0.672; H 3.767 1.770 2.100; H 2.019 1.918 1.885; H 2.777 -0.386 1.321; H 3.914 0.248 0.153; H 2.085 0.982 -1.187"}}, {"species": "InCl2(NH2)", "name": "amidodichloroindium", "formula": "H2Cl2InN", "spin": "singlet", "starts_relaxed": {"by the learned potential": 24, "by DFT, until clearly higher": 3}, "in_PBE0-D3(BJ)": {"bonds_to_the_centre": [{"ligand": "Cl", "count": 2, "distances_Å": {"In–Cl": 2.31}, "bond_order": 0.9, "relaxed_force_constant_N_per_m": 216, "ligand's_intrinsic_charge_e": -0.37}, {"ligand": "NH2", "count": 1, "distances_Å": {"In–N": 2.002}, "bond_order": 0.95, "relaxed_force_constant_N_per_m": 258, "ligand's_intrinsic_charge_e": -0.33}], "angles_degrees": {"Cl–In–Cl": [117], "Cl–In–N": [121]}, "centre's_charge_e": {"intrinsic": 1.07, "Bader": 1.62}, "dipole_moment_D": 2.83, "highest_filled_level_eV": -8.13, "orbital_gap_eV": 5.95, "zero_point_energy_kJ_per_mol": 71.8, "entropy_at_298_K_J_per_mol_K": 354, "strongest_harmonic_infrared_bands_[cm⁻¹,km/mol]": [[382, 78], [446, 128], [634, 38], [809, 34], [3673, 29]], "atoms_Å": "In 0.000 0.000 0.000; Cl 0.359 -2.025 -1.051; Cl 1.663 1.591 -0.189; N -1.755 0.426 0.864; H -1.732 1.148 1.571; H -2.277 -0.366 1.209"}}, {"species": "C2H4", "name": "ethylene", "formula": "C2H4", "smiles": "C=C", "spin": "singlet"}], "run_times": ["search over shapes, conformers and spins, with the learned potential OrbMol-v2, 3 runs (6 to 12 atoms): 14 to 98 s each on 4 vCPUs (AMD EPYC).", "PBE0-D3(BJ) relaxations and vibrations, in the DFT code (12 atoms): 172 s on 8 vCPUs (AMD EPYC).", "single points in four functionals, with PBE0's charges and bond orders, in the DFT code, 3 runs (12 atoms): 82 to 215 s each on 8 vCPUs (AMD EPYC).", "PBE0-D3(BJ) relaxations and vibrations, in the DFT code, 2 runs (6 atoms): 10 to 189 s each on 4 vCPUs (AMD EPYC).", "single points in four functionals, with PBE0's charges and bond orders, in the DFT code, 2 runs (6 atoms): 17 to 61 s each on 4 vCPUs (AMD EPYC).", "PBE0 single points without and with spin–orbit coupling, in the DFT code, 5 runs (6 to 12 atoms): 3 to 24 s each on 4 vCPUs (AMD EPYC).", "CCSD(T) in a triple-zeta basis, and MP2 in a quadruple-zeta one, in the DFT code, 3 runs (12 atoms): 88 to 107 s each on 16 vCPUs (AMD EPYC).", "CCSD(T) in a triple-zeta basis, and MP2 in a quadruple-zeta one, in the DFT code (6 atoms): 21 s on 8 vCPUs (AMD EPYC).", "CCSD(T) in a triple-zeta basis, and MP2 in a quadruple-zeta one, in the DFT code (6 atoms): 5 s on 4 vCPUs (AMD EPYC).", "search for the saddle point, with the learned potential OrbMol-v2 (12 atoms): 218 s on 4 vCPUs (AMD EPYC).", "PBE0-D3(BJ) saddle search and vibrations, in the DFT code (12 atoms): 739 s on 8 vCPUs (AMD EPYC).", "ωB97M-V saddle search, relaxations and vibrations, in the DFT code (12 atoms): 866 s on 8 vCPUs (AMD EPYC)."]}